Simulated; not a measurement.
{"formula": "Cu6OF11", "space_group": "P1", "property": "Bader charges", "method": {"name": "r²SCAN, with Bader's analysis of the density", "program": "our DFT code", "known_error": "In our tests on over 100 crystals, our DFT code's and VASP's mean charges of an element differed by 0.01 e in the median, and by about 0.3 e at most, in perchlorates, where our DFT code's match a calculation with all the electrons."}, "notes": ["Sites are numbered by element in the order of the structure's list, and are given only where an element's atoms differ by 0.05 e or more.", "A Bader charge is not an oxidation state: in a salt it's usually smaller, and in an alloy it also counts how the atoms share the space.", "Our own script averages the atoms' charges, and gives any maximum of the density on a bond between two like atoms of a non-metal or metalloid to those atoms.", "The remaining notes are on the crystal's structure and ground state.", "r²SCAN can choose the wrong magnetic order, or give one to a crystal that really has none."], "caution": "The crystal's structure or ground state is in some doubt; see the notes after the results.", "values": {"mean_charges_e": {"Cu": 1.45, "O": -0.93, "F": -0.7}, "charges_of_unlike_sites_e": {"Cu1": 1.4, "Cu2": 1.41, "Cu3": 1.56, "Cu4": 1.44, "Cu5": 1.43, "Cu6": 1.43}, "mean_basin_volumes_Å3": {"Cu": 8.9, "O": 12.7, "F": 12.3}}, "structure": {"cell": {"a": 5.538, "b": 5.896, "c": 6.949, "alpha": 76.39, "beta": 72.77, "gamma": 69.45}, "sites": [["Cu", "1a", 0, 0, 0], ["Cu", "1a", 0.0057, 0.0065, 0.5204], ["Cu", "1a", 0.3135, 0.3122, 0.6797], ["Cu", "1a", 0.3307, 0.3353, 0.1787], ["Cu", "1a", 0.6593, 0.6623, 0.8432], ["Cu", "1a", 0.6645, 0.668, 0.3471], ["O", "1a", 0.1118, 0.0803, 0.7198], ["F", "1a", 0.0163, 0.6051, 0.6823], ["F", "1a", 0.2363, 0.2649, 0.967], ["F", "1a", 0.3085, 0.7146, 0.0091], ["F", "1a", 0.3614, 0.9485, 0.3511], ["F", "1a", 0.4238, 0.4008, 0.3946], ["F", "1a", 0.5566, 0.5715, 0.6385], ["F", "1a", 0.6448, 0.0518, 0.6745], ["F", "1a", 0.6865, 0.2793, 0.0229], ["F", "1a", 0.7583, 0.7442, 0.0536], ["F", "1a", 0.9114, 0.927, 0.3027], ["F", "1a", 0.9723, 0.392, 0.3345]], "relaxed_in": "r²SCAN", "starting_structure": "a calculated one from the Materials Project"}, "ground_state": {"method": "r²SCAN", "program": "our DFT code", "energy_above_hull_meV_per_atom": 42, "magnetic_order": "antiferromagnetic"}, "notes_on_the_results": {"notes": ["The remaining notes are on the crystal's structure and ground state.", "Against the structure on which the magnetic orders were first compared, the lowest one's relaxation shifts atoms by up to 0.15 Å.", "Without a U, the gap in r²SCAN of a compound with moments on an open d shell can be several times too narrow."]}, "run_times": {"this_property": ["Our DFT code, r²SCAN single point with Bader charges (36 atoms, 120 k-points, spin-polarised): 4.7 min on 16 vCPUs (AMD EPYC)."]}}